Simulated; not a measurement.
{"formula": "TeO2", "space_group": "P-1", "property": "one free layer's structure and bands, and the energy to peel it off the crystal", "method": {"name": "r²SCAN+rVV10, with HSE06 for the gap that is marked so", "program": "dft", "known_error": "In our tests its exfoliation energies lay within the wide scatter of measurements for three crystals and 35% under the one measurement for a fourth, the gaps of 11 monolayers were on average a fifth narrower than tunnelling spectra give on a substrate (which itself narrows them), and the ionisation energies of three dichalcogenides were within 0.15 eV of the usual values on a substrate, so that with the narrow gaps their affinities came out 0.4 to 0.6 eV too large, while wide-gap BN's ionisation energy was 1.5 eV too small. Those tests were all without HSE06."}, "notes": ["Here k is in the reciprocal vectors of the layer's cell.", "The layer's other figures leave out spin–orbit coupling.", "The shortest contact between the crystal's layers is Te–O.", "The layer was relaxed with about 14 Å of vacuum between its images, keeping its symmetry, and wasn't tested for distortions or unstable vibrations. Its cell is converged to about 0.3% by its stress, with any steps made between relaxations in fixed cells.", "The space group and the ground state are the bulk crystal's, as are the sizes of the errors in the later notes, though their warnings about the method hold for the layer too.", "The remaining notes are on the crystal's structure and ground state.", "The gap in r²SCAN+rVV10 is typically 20 to 30% too narrow, by our tests."], "caution": "Some of these results are doubtful; see the notes after them.", "values": {"exfoliation_energy_meV_per_Å2": 32.4, "exfoliation_energy_meV_per_atom": 105, "layer_band_gap_eV": 3.36, "layer_gap_is_direct": true, "layer_valence_top_at": "k = (0.5, −0.5)", "layer_conduction_bottom_at": "k = (0.5, −0.5)", "layer_band_gap_hse06_eV": 4.08, "layer_band_gap_with_spin_orbit_eV": 3.31, "layer_ionisation_energy_eV": 6.15, "layer_electron_affinity_eV": 2.8, "layer_magnetic_order": "none", "layer_thickness_between_outermost_nuclei_Å": 2.66, "layer_strain_when_freed_percent": {"least": -0.8, "greatest": 1.8}, "layer_spacing_in_the_crystal_Å": 4.64, "shortest_contact_between_layers_Å": 2.83}, "structure": {"free_layer": {"layer_group_in_its_standard_setting": "p-1", "cell": {"a": 7.092, "b": 8.807, "gamma": 109.19}, "columns": ["element", "x", "y", "height_Å"], "atoms": [["Te", 0.5968, 0.9363, -1.229], ["Te", 0.1147, 0.1809, -1.03], ["Te", 0.7719, 0.4157, -0.139], ["Te", 0.2281, 0.5843, 0.139], ["Te", 0.8853, 0.8191, 1.03], ["Te", 0.4032, 0.0637, 1.229], ["O", 0.4093, 0.7281, -1.328], ["O", 0.0221, 0.5673, -1.117], ["O", 0.8596, 0.2038, -0.863], ["O", 0.8592, 0.8795, -0.78], ["O", 0.2819, 0.396, -0.777], ["O", 0.4058, 0.0624, -0.714], ["O", 0.5942, 0.9376, 0.714], ["O", 0.7181, 0.604, 0.777], ["O", 0.1408, 0.1205, 0.78], ["O", 0.1404, 0.7962, 0.863], ["O", 0.9779, 0.4327, 1.117], ["O", 0.5907, 0.2719, 1.328]], "relaxed_in": "r²SCAN+rVV10"}, "bulk_crystal": {"cell": {"a": 5.586, "b": 6.968, "c": 7.85, "alpha": 107.04, "beta": 93.3, "gamma": 109.71}, "sites": [["Te", "2i", 0.034, 0.0363, 0.2492], ["Te", "2i", 0.2563, 0.6741, 0.9727], ["Te", "2i", 0.3824, 0.6327, 0.4132], ["O", "2i", 0.0251, 0.3487, 0.8869], ["O", "2i", 0.0905, 0.332, 0.2644], ["O", "2i", 0.2585, 0.0039, 0.0766], ["O", "2i", 0.2809, 0.0891, 0.4495], ["O", "2i", 0.382, 0.5144, 0.629], ["O", "2i", 0.4724, 0.6759, 0.1706]], "relaxed_in": "r²SCAN+rVV10", "starting_structure": "a calculated one from the Materials Project"}}, "ground_state": {"method": "r²SCAN+rVV10", "program": "dft", "energy_above_hull_meV_per_atom": 31, "magnetic_order": "none"}, "notes_on_the_results": {"notes": ["Where the edges lie is less sure than the gap, since other valleys may come close.", "In HSE06, by the DFT code, at the same positions and without spin–orbit coupling, the layer's gap is 4.08 eV, direct or nearly so. The crystal's gap in HSE06 is 3.76 eV.", "In the DFT code's r²SCAN+rVV10, the layer's gap is 3.31 eV with spin–orbit coupling and 3.36 eV without.", "The remaining notes are on the crystal's structure and ground state.", "The crystal lies 31 meV per atom above another structure of this formula, a measured one (COD 1530871) in space group P4_32_12, whose strongest bonds, judged by their lengths, form a three-dimensional network."]}, "run_times": {"this_property": ["r²SCAN+rVV10 single point, 13 runs (18 atoms): from 5 s to 14 s (both of those: 72 k-points) on 16 vCPUs, summing to 1.7 min.", "r²SCAN+rVV10 single point (18 atoms, 9 k-points, cell with vacuum): 11 s on 4 vCPUs (AMD EPYC).", "r²SCAN+rVV10 relaxation in a fixed cell, 5 runs (18 atoms, 12 k-points, cell with vacuum): from 10 s (6 steps) to 15 s (9 steps) on 16 vCPUs (AMD EPYC), summing to 61 s.", "r²SCAN+rVV10 single point with band energies, 6 runs (18 atoms, 12 k-points, cell with vacuum): from 18 s to 34 s (both of those: bands at 45 k-points) on 16 vCPUs, summing to 2.4 min.", "HSE06 single point with band energies (18 atoms, 6 k-points, bands at 2 k-points, cell with vacuum): 19 s on 32 vCPUs (AMD EPYC).", "HSE06 single point with band energies (18 atoms, 24 k-points, bands at 6 k-points): 24 s on 16 vCPUs (AMD EPYC).", "r²SCAN+rVV10+SOC single point with band energies (18 atoms, 9 k-points, bands at 15 k-points, cell with vacuum): 25 s on 16 vCPUs (AMD EPYC).", "Together these used 1.8 vCPU-hours."]}}